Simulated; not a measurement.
{"formula": "TiIr", "space_group": "Pm-3m", "property": "relaxed structure and formation energy", "method": {"name": "r²SCAN", "program": "dft", "known_error": "On alloys and other crystals with few anions or none in our tests, it missed measured formation enthalpies by 0.05 eV per atom and volumes by 1.5% on average."}, "notes": ["A learned potential took the relaxation's first steps, and DFT finished it. No distortion of lower symmetry was looked for, except any that an order of spins or orbitals brings, so the crystal may be unstable against one.", "The values with spin–orbit coupling rest on a further run, with no atom moved and the spins started along c. All the others leave it out.", "The hull is built from a list of measured and predicted phases of these elements, in the same method. Most of those were relaxed by a learned potential and then loosely by DFT, which in a few left the potential's cell as it was.", "In our tests the cohesive energies of 22 transition metals missed by 0.4 eV per atom on average, and a compound carries its elements' errors in proportion.", "The states at the Fermi level are averaged over about 0.1 eV.", "The formation energy is relative to ω-Ti (lower in r²SCAN than its usual form) and fcc Ir.", "A real form can lie above another if it is made at high pressure or temperature. DFT can also misrank two forms, as r²SCAN puts rutile above anatase, and hcp Co above bcc.", "The magnetic orders were compared without spin–orbit coupling, which is strong on Ir, and can change which is lowest."], "caution": "Some of these results are doubtful; see the notes after them.", "structure": {"cell": {"a": 3.106}, "sites": [["Ti", "1a", 0, 0, 0], ["Ir", "1b", 0.5, 0.5, 0.5]], "relaxed_in": "r²SCAN", "before_relaxation": {"source": "a calculated one from the Materials Project", "space_group": "Pm-3m", "cell": {"a": 3.122}, "sites": [["Ti", "1a", 0, 0, 0], ["Ir", "1b", 0.5, 0.5, 0.5]]}}, "values": {"formation_energy_eV_per_atom": -0.844, "energy_above_hull_meV_per_atom": 112, "cohesive_energy_eV_per_atom": 6.75, "band_gap_eV": 0.0, "states_at_fermi_level_per_eV_per_atom": 0.96, "unenhanced_sommerfeld_coefficient_mJ_per_K2_per_mol_of_atoms": 2.27, "density_g_per_cm3": 13.3, "volume_Å3_per_atom": 14.98, "magnetic_order": "ferromagnetic", "kind_of_order_is_decided_in_this_method": true, "net_moment_μB_per_formula_unit": 0.71, "formation_energy_with_spin_orbit_eV_per_atom": -0.837, "band_gap_with_spin_orbit_eV": 0.0, "states_at_fermi_level_with_spin_orbit_per_eV_per_atom": 1.03, "dimensions_of_bonding": 3, "is_polar": false, "nearest_neighbours_Å": {"Ti–Ir": 2.69}, "neighbours": {"Ti": "8 Ir at 2.69 Å and 6 Ti at 3.11 Å", "Ir": "8 Ti at 2.69 Å and 6 Ir at 3.11 Å"}, "lowest_mixture_of_other_formulas": [{"formula": "Ti4Ir3", "space_group": "P-1", "share_of_atoms": 0.5, "formation_energy_eV_per_atom": -0.859, "structure_is_from": "Alexandria"}, {"formula": "Ti3Ir4", "space_group": "P-1", "share_of_atoms": 0.5, "formation_energy_eV_per_atom": -0.93, "structure_is_by_analogy": true}], "energy_above_that_mixture_meV_per_atom": 50}, "measured": ["Measured on IrTi (phase not stated): band gap 0 eV (a metal, no gap).", "Measured on TiIr (P4/mmm): volume 14.74 Å³/atom (diffraction)."], "notes_on_the_results": {"notes": ["The crystal lies 112 meV per atom above another structure of this formula, one from OQMD in space group Cmmm. That structure has a formation energy of −0.957 eV per atom and 14.8 Å³ per atom, and is listed with 4 atoms in its primitive cell. On its own mesh of k-points, that structure's gap is zero in r²SCAN.", "The relaxed crystal is itself among the listed phases, one from the Materials Project, and the Materials Project or the COD lists a sample in its space group.", "DFT often gives a metal weak moments that the real one lacks, so this one's may not be real."]}, "run_times": {"relaxation_and_ground_state": ["r²SCAN single point, 18 runs: from 1 s (2 atoms, 2,048 k-points, light settings) to 84 s (4 atoms, 1,024 k-points, spin-polarised, light settings) on 4 vCPUs (Intel Xeon), summing to 7.2 min.", "r²SCAN single point (8 atoms, 512 k-points, spin-polarised, light settings): 20 s on 16 vCPUs (Intel Xeon).", "r²SCAN relaxation, 7 runs (2 atoms): from 6 s (3,456 k-points, 4 steps) to 28 s (6,750 k-points, spin-polarised, 2 steps) on 4 vCPUs (Intel Xeon), summing to 98 s.", "r²SCAN single point with band energies (2 atoms, 6,750 k-points, bands at 231 k-points, spin-polarised): 10 s on 4 vCPUs (Intel Xeon).", "r²SCAN single point with density of states (2 atoms, 4,394 k-points, spin-polarised): 9 s on 4 vCPUs (Intel Xeon).", "r²SCAN+SOC single point with density of states (2 atoms, 4,394 k-points): 61 s on 4 vCPUs (Intel Xeon).", "Together these used 46 vCPU-minutes."]}}